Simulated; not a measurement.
{"material": "amorphous SiO₂/largely crystalline HfO₂ with an oxide layer of 75% Ti and 25% Tc", "family": "dipole layers between amorphous silica and largely crystalline hafnia", "design": {"dopant": "Tc", "codopant": "Ti", "share": 75}, "added_cations_1e14_per_cm2": {"Tc": 1.81, "Ti": 5.44}, "method": "Learned potentials made this structure. NEP89 quenched the two films, and PET-MAD relaxed them, and then, with every mass set to 25 u, melted the middle of the stack at 5000 K, held it at 3200 K for 4.5 ps, cooled it to 1400 K in 9 ps and then to 100 K, and relaxed it. r²SCAN at 500 eV (PAW, Γ point, dipole correction) then relaxed it for up to 12 steps, towards 0.12 eV/Å. Atoms tagged 0 stayed where the potentials put them, and those tagged 2 moved as one body. The undoped stacks' and crystalline oxides' values were calculated beforehand in the DFT code, with the same PAW files. A threshold shift is the vacuum step of a blank, which is the same stack with a layer of HfO₂, less this stack's. In trials with Tc alone, no chain of bonds joined the silica to the hafnia in 8 of 11 cells. The shift of such a cell is that of two separate faces with the oxide between them, and not of a bonded gate stack.", "check_against_measurements": "This method missed its check: for six elements, differences between mean shifts were 0.32 V off, where 0.25 was allowed and predicting no change gives 0.44. That supports a large change's direction, and not its size. The other quantities are unchecked. No measured shift was compared for Tc. Measured with Ti alone, in other stacks: about +0.25 V for 1 nm of its oxide (Maeng et al., Applied Physics Letters 96, 082905, 2010).", "limits": "There is no silicon channel, gate metal or fixed charge, and the layer was put at the interface by hand. The potentials have no explicit long-range electrostatics. PET-MAD's energies favour large dipoles more than r²SCAN's do, so it probably exaggerates differences between layers. The slab's free faces can set its gap. The melt's height is fixed by an assumed volume for each oxide, which the added thickness mostly repeats.", "note": "This is one small glass. Its step scatters from glass to glass by 0.6 to 1.2 V, depending on the layer, so only the mean of many is a prediction. A state's shares are as the DFT code divides it among the atoms, and another division would give other shares.", "zero_of_the_shifts": "The blank only adds HfO₂ to HfO₂, which should shift nothing, yet its vacuum step lies 0.26 ± 0.05 V from that of the stack with no layer, for an unknown cause. So the zero of these shifts is unsure by about that much, and those from the blank were mostly more negative than the measured ones.", "threshold_shift_of_all_cells_V": {"mean": -0.349, "standard_error": 0.079, "cells": 114, "mean_from_the_stack_with_no_layer": -0.101}, "r2SCAN": {"vacuum_step_hafnia_less_silica_eV": -0.742, "slab_gap_eV": 0.903, "highest_filled_state_shares": {"O": 0.95, "Si": 0.0, "Hf": 0.05, "Tc": 0.0, "Ti": 0.0}, "lowest_empty_state_shares": {"O": 0.49, "Si": 0.01, "Hf": 0.02, "Tc": 0.49, "Ti": 0.01}, "threshold_shift_V": -0.953, "largest_force_left_eV_per_angstrom": 0.113, "dopants": {"Tc": {"effective_coordination_number": 3.9, "oxygen_bond_angstrom": 1.729, "share_of_its_oxygens_on_Si": 0.12, "share_of_its_oxygens_on_Hf": 0.62}, "Ti": {"effective_coordination_number": 4.29, "oxygen_bond_angstrom": 1.865, "share_of_its_oxygens_on_Si": 0.11, "share_of_its_oxygens_on_Hf": 0.58}}, "Si_O_Si_bridges": 46, "oxygens_on_one_Si": 4, "O_O_bonds": 0}, "structure_from_the_learned_potentials": {"cell_angstrom": [10.5, 10.5, 30.0], "elements": "O O O O O Si Si O O O O O O O Si O O Si O O O Si Si Si Si O O Si O O O Si O Si O O O O O O O Si O O O Si O Si O O Si Si O O Si O Si O O Si Si O O O Si O Si O O Si O Si O O O O Hf Hf O Hf Hf O O O O O O O O Hf O O Hf Hf O Hf O Hf Hf O O O Hf O Hf Hf O Hf O Hf O O O O Hf O Hf Hf O Hf O Hf O Hf O O O O O O O O O O O O O O O Hf Hf Hf O O O Tc Ti O O Ti O O O O O O O Ti O O O Ti O Ti O O O O O Tc Ti", "tags": "000100001100000111100001011101001111100100100110101111101101001110011110211212212211111222212122211111211222112122121222111211122212112221212112111111111111111111111111111", "positions_angstrom": [[8.595, 2.858, 5.315], [7.49, 2.323, 7.625], [4.572, 2.184, 7.909], [4.979, 6.076, 11.61], [8.938, 7.068, 8.566], [7.246, 3.088, 6.216], [4.482, 1.883, 6.32], [7.182, 4.684, 6.498], [7.938, 3.219, 11.897], [4.984, 0.049, 9.388], [0.291, 10.341, 7.979], [3.583, 8.041, 5.863], [9.866, 8.601, 6.273], [5.073, 6.066, 6.427], [10.054, 2.414, 5.917], [10.257, 4.706, 11.693], [2.229, 5.99, 11.951], [4.97, 1.664, 9.384], [3.838, 2.177, 10.414], [5.875, 2.416, 5.636], [7.478, 7.368, 6.465], [3.532, 6.531, 6.467], [8.811, 2.454, 8.547], [5.528, 7.6, 11.335], [6.568, 6.095, 7.002], [8.968, 3.702, 9.526], [2.702, 9.995, 10.667], [3.907, 2.37, 12.024], [2.935, 6.519, 7.988], [3.439, 4.834, 9.957], [10.207, 0.818, 5.579], [3.209, 9.513, 6.45], [3.597, 3.896, 12.422], [10.21, 8.92, 11.779], [0.802, 9.952, 12.382], [2.806, 1.331, 12.604], [9.003, 1.14, 9.47], [2.65, 5.409, 5.653], [6.499, 6.269, 8.622], [6.385, 2.141, 10.061], [4.184, 0.282, 6.075], [2.167, 3.931, 6.194], [1.006, 5.815, 9.679], [8.343, 9.506, 8.092], [10.048, 2.59, 7.527], [7.689, 6.734, 9.62], [5.455, 2.151, 12.512], [9.527, 10.202, 8.989], [8.071, 5.674, 10.766], [0.786, 3.398, 5.491], [3.605, 5.239, 11.519], [2.387, 10.285, 12.242], [9.901, 9.32, 10.256], [4.4, 8.174, 10.292], [0.749, 5.961, 11.286], [2.064, 4.099, 7.829], [3.782, 9.475, 9.562], [3.098, 9.407, 13.404], [1.741, 9.798, 5.855], [8.824, 4.278, 11.02], [8.673, 8.107, 7.297], [3.147, 9.31, 8.053], [0.085, 7.353, 11.75], [8.907, 9.071, 12.717], [7.94, 10.221, 13.274], [3.262, 2.797, 5.79], [2.335, 5.307, 8.899], [6.946, 7.849, 10.532], [7.409, 0.585, 12.021], [6.824, 2.045, 11.634], [1.961, 2.77, 17.4], [0.245, 10.005, 6.389], [3.941, 2.722, 24.618], [5.081, 2.608, 21.031], [7.45, 4.456, 18.908], [1.5, 2.721, 24.679], [8.685, 1.065, 20.463], [2.649, 4.471, 24.253], [9.149, 7.97, 22.665], [1.06, 9.743, 19.465], [0.06, 6.22, 23.155], [9.19, 9.726, 24.615], [5.086, 6.385, 21.043], [5.782, 8.206, 12.807], [2.494, 9.721, 20.876], [4.996, 9.768, 20.972], [4.979, 4.493, 19.261], [9.189, 2.725, 24.617], [6.748, 2.723, 24.672], [2.648, 0.97, 24.252], [6.429, 0.973, 22.854], [10.288, 6.159, 20.836], [7.895, 4.472, 24.246], [3.486, 4.442, 20.602], [1.499, 9.719, 24.678], [0.062, 2.722, 23.149], [9.152, 0.979, 22.661], [1.09, 2.527, 19.256], [3.797, 0.928, 20.471], [7.383, 1.573, 18.895], [10.31, 4.511, 15.65], [2.548, 2.593, 20.728], [2.648, 7.969, 24.255], [6.54, 1.189, 16.121], [1.133, 6.376, 19.35], [5.31, 6.223, 23.145], [6.425, 4.473, 22.855], [7.896, 7.972, 24.247], [7.861, 9.768, 20.574], [8.766, 4.164, 17.219], [3.901, 0.973, 22.667], [9.023, 2.147, 16.497], [6.749, 6.223, 24.67], [3.942, 9.725, 24.624], [8.805, 8.073, 20.529], [3.9, 7.977, 22.668], [3.778, 8.124, 20.583], [7.898, 0.973, 24.244], [1.177, 0.972, 22.863], [0.064, 9.72, 23.148], [9.576, 5.971, 17.585], [8.908, 4.39, 20.563], [4.694, 1.808, 18.681], [5.311, 2.722, 23.146], [7.747, 6.215, 20.778], [10.274, 2.76, 21.049], [2.583, 6.362, 20.757], [1.175, 4.473, 22.867], [1.501, 6.22, 24.685], [3.944, 6.223, 24.621], [10.206, 8.175, 18.868], [6.749, 9.723, 24.673], [8.75, 9.884, 16.782], [4.848, 7.749, 18.811], [9.146, 4.479, 22.662], [3.897, 4.477, 22.665], [9.19, 6.222, 24.626], [7.634, 2.857, 20.94], [1.177, 7.967, 22.866], [8.784, 7.768, 17.172], [5.31, 9.724, 23.149], [6.236, 6.178, 19.419], [2.396, 8.502, 16.274], [6.426, 7.974, 22.856], [2.354, 8.059, 18.892], [8.129, 0.766, 15.908], [5.329, 4.797, 15.835], [7.54, 7.358, 15.718], [5.51, 6.034, 14.485], [3.405, 9.51, 15.223], [9.847, 3.648, 18.819], [4.479, 5.966, 17.0], [3.446, 0.602, 15.983], [4.337, 3.29, 16.003], [1.816, 4.51, 19.367], [10.268, 0.855, 19.164], [8.793, 0.87, 14.196], [3.548, 2.052, 17.129], [10.369, 9.516, 21.061], [2.35, 0.749, 18.911], [1.768, 6.116, 17.253], [3.716, 7.538, 17.334], [7.042, 9.687, 14.493], [6.252, 2.835, 19.5], [4.837, 8.432, 15.858], [7.001, 4.346, 16.309], [1.933, 5.84, 14.586], [10.371, 7.391, 15.506], [7.571, 7.637, 18.697], [0.792, 5.957, 15.79], [6.136, 7.761, 14.62]]}, "structure_after_r2SCAN": {"cell_angstrom": [10.5, 10.5, 30.0], "elements": "O O O O O Si Si O O O O O O O Si O O Si O O O Si Si Si Si O O Si O O O Si O Si O O O O O O O Si O O O Si O Si O O Si Si O O Si O Si O O Si Si O O O Si O Si O O Si O Si O O O O Hf Hf O Hf Hf O O O O O O O O Hf O O Hf Hf O Hf O Hf Hf O O O Hf O Hf Hf O Hf O Hf O O O O Hf O Hf Hf O Hf O Hf O Hf O O O O O O O O O O O O O O O Hf Hf Hf O O O Tc Ti O O Ti O O O O O O O Ti O O O Ti O Ti O O O O O Tc Ti", "tags": "000100001100000111100001011101001111100100100110101111101101001110011110211212212211111222212122211111211222112122121222111211122212112221212112111111111111111111111111111", "positions_angstrom": [[8.595, 2.858, 5.315], [7.49, 2.323, 7.625], [4.572, 2.184, 7.909], [4.996, 6.149, 11.597], [8.938, 7.068, 8.566], [7.246, 3.088, 6.216], [4.482, 1.883, 6.32], [7.182, 4.684, 6.498], [7.936, 3.266, 11.897], [4.998, 0.082, 9.394], [0.291, 10.341, 7.979], [3.583, 8.041, 5.863], [9.866, 8.601, 6.273], [5.073, 6.066, 6.427], [10.054, 2.414, 5.917], [10.265, 4.744, 11.693], [2.248, 6.022, 11.941], [4.982, 1.696, 9.382], [3.854, 2.228, 10.403], [5.875, 2.416, 5.636], [7.478, 7.368, 6.465], [3.532, 6.531, 6.467], [8.811, 2.454, 8.547], [5.542, 7.669, 11.299], [6.568, 6.095, 7.002], [8.972, 3.705, 9.53], [2.694, 10.063, 10.62], [3.93, 2.414, 12.01], [2.935, 6.519, 7.988], [3.453, 4.861, 9.956], [10.207, 0.818, 5.579], [3.209, 9.513, 6.45], [3.666, 3.949, 12.414], [10.219, 8.955, 11.785], [0.805, 10.013, 12.353], [2.809, 1.389, 12.574], [9.006, 1.142, 9.466], [2.65, 5.409, 5.653], [6.499, 6.269, 8.622], [6.395, 2.204, 10.035], [4.184, 0.282, 6.075], [2.167, 3.931, 6.194], [1.013, 5.828, 9.682], [8.343, 9.506, 8.092], [10.048, 2.59, 7.527], [7.689, 6.745, 9.611], [5.476, 2.15, 12.491], [9.527, 10.202, 8.989], [8.076, 5.698, 10.763], [0.786, 3.398, 5.491], [3.634, 5.291, 11.51], [2.385, 10.349, 12.192], [9.89, 9.322, 10.26], [4.399, 8.221, 10.275], [0.764, 5.994, 11.287], [2.064, 4.099, 7.829], [3.785, 9.518, 9.545], [3.124, 9.449, 13.312], [1.741, 9.798, 5.855], [8.837, 4.308, 11.015], [8.673, 8.107, 7.297], [3.147, 9.31, 8.053], [0.111, 7.39, 11.765], [8.928, 9.125, 12.745], [7.966, 10.317, 13.218], [3.262, 2.797, 5.79], [2.335, 5.307, 8.899], [6.958, 7.884, 10.495], [7.452, 0.626, 11.928], [6.84, 2.088, 11.6], [1.876, 2.921, 17.269], [0.245, 10.005, 6.389], [3.843, 2.855, 24.483], [4.997, 2.734, 20.893], [7.374, 4.598, 18.782], [1.401, 2.854, 24.543], [8.605, 1.193, 20.339], [2.55, 4.604, 24.118], [9.051, 8.104, 22.529], [0.97, 9.886, 19.329], [-0.038, 6.353, 23.019], [9.091, 9.859, 24.479], [4.968, 6.49, 20.903], [5.817, 8.348, 12.735], [2.396, 9.865, 20.737], [4.897, 9.904, 20.826], [4.894, 4.614, 19.118], [9.091, 2.858, 24.481], [6.649, 2.856, 24.536], [2.549, 1.104, 24.116], [6.33, 1.106, 22.718], [10.181, 6.297, 20.679], [7.796, 4.605, 24.11], [3.403, 4.596, 20.473], [1.401, 9.852, 24.542], [-0.036, 2.856, 23.013], [9.053, 1.112, 22.525], [1.007, 2.671, 19.13], [3.702, 1.067, 20.345], [7.313, 1.716, 18.755], [10.136, 4.635, 15.489], [2.465, 2.739, 20.595], [2.55, 8.102, 24.119], [6.392, 1.276, 16.061], [1.055, 6.508, 19.234], [5.212, 6.356, 23.009], [6.326, 4.606, 22.719], [7.797, 8.105, 24.111], [7.771, 9.899, 20.421], [8.664, 4.298, 17.103], [3.803, 1.106, 22.531], [8.858, 2.268, 16.362], [6.65, 6.356, 24.534], [3.843, 9.858, 24.488], [8.711, 8.207, 20.402], [3.801, 8.11, 22.532], [3.685, 8.268, 20.458], [7.8, 1.106, 24.108], [1.078, 1.105, 22.727], [-0.035, 9.853, 23.012], [9.499, 6.098, 17.424], [8.814, 4.526, 20.442], [4.606, 1.931, 18.551], [5.212, 2.856, 23.01], [7.639, 6.345, 20.666], [10.181, 2.899, 20.906], [2.476, 6.512, 20.635], [1.076, 4.606, 22.732], [1.403, 6.353, 24.549], [3.846, 6.356, 24.485], [10.118, 8.325, 18.708], [6.651, 9.856, 24.537], [8.557, 10.031, 16.743], [4.771, 7.868, 18.693], [9.048, 4.612, 22.526], [3.799, 4.61, 22.529], [9.091, 6.355, 24.49], [7.543, 2.987, 20.81], [1.078, 8.1, 22.73], [8.724, 7.91, 17.073], [5.212, 9.857, 23.013], [6.149, 6.299, 19.301], [2.333, 8.659, 16.174], [6.328, 8.107, 22.72], [2.273, 8.202, 18.758], [7.98, 0.876, 15.802], [5.214, 4.93, 15.732], [7.496, 7.496, 15.582], [5.391, 6.192, 14.393], [3.365, 9.646, 15.134], [9.766, 3.793, 18.672], [4.334, 6.094, 16.874], [3.363, 0.758, 15.849], [4.273, 3.405, 15.891], [1.743, 4.656, 19.234], [10.179, 0.998, 19.031], [8.781, 0.984, 14.132], [3.457, 2.184, 17.027], [10.272, 9.645, 20.915], [2.257, 0.898, 18.774], [1.634, 6.246, 17.133], [3.632, 7.687, 17.232], [7.012, 9.893, 14.445], [6.166, 2.962, 19.374], [4.791, 8.594, 15.793], [6.889, 4.539, 16.205], [1.81, 5.918, 14.51], [10.277, 7.535, 15.384], [7.494, 7.737, 18.559], [0.642, 6.065, 15.684], [6.067, 7.87, 14.55]]}, "run_times": ["melt and quench of 2 cells with the learned potential PET-MAD, 64 runs (171 atoms): 2,274 to 5,690 s each on 4 vCPUs (AMD EPYC, Intel Xeon).", "r²SCAN relaxation, 128 runs (171 atoms): 137 to 883 s each on 16 vCPUs (AMD EPYC, Intel Xeon).", "HSE06 single point, 3 runs (171 atoms): 1,009 to 1,162 s each on 16 vCPUs (AMD EPYC)."]}